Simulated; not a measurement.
{"property": "core-level binding energies and their shifts (XPS)", "surface": "fluorinated monoclinic HfO₂(001), with 7.6 bridging F per nm²", "species": "ClF3 (chlorine trifluoride), adsorbed whole. 1 of its F is bonded to 1 Hf of the surface.", "structure_from": "r²SCAN+rVV10 in our DFT code relaxed it, after a search with a learned potential. It's the lowest structure found in which the adsorbate stays whole, but the search also met a lower product of a reaction. In that functional it lies at -0.89 eV from the clean slab and the free adsorbate.", "series": ["Core levels after adsorption of fluorinating gases on fluorinated monoclinic HfO₂(001), with 7.6 bridging F per nm², changing the gas", "Core levels after adsorption of the compounds MF3 on fluorinated monoclinic HfO₂(001), with 7.6 bridging F per nm², changing the central atom M", "Core levels after adsorption of ClF3 on monoclinic HfO₂(001), changing how the surface is ended"], "slab": "The slab was cut from the bulk crystal, with 4 trilayers, of which the lowest is held. Water was split on it, at places that were sought with the learned potential PET-MAD and ranked in r²SCAN+rVV10, and each OH was then replaced by F. Its back has the same ending, which is held too. Here its cell has 19 F, 56 O, 32 Hf and Cl in all, on 1.06 nm², which makes 0.95 of the added species per nm². A form in which half of the F have changed places with O is lower by about 0.01 eV for each F. The clean face is metastable, as a rearranged form of a slab of 104 atoms lies about 0.2 eV lower in r²SCAN+rVV10.", "definition": "A binding energy is the energy that takes one electron out of that atom's core shell, with the other electrons relaxed and the nuclei held, as in the main line of an X-ray photoelectron spectrum (XPS). It counts from the clean face's vacuum level, with the substrate's own lines held where they are on the clean face, as spectra are aligned in practice. A measured spectrum counts from the sample's Fermi level, and so lies several eV lower, so it's the distances between the lines here, the substrate's included, that compare with one. A shift is this line less the other, so that a positive one is a higher binding energy. Its initial-state part is the change in the depth of the shell's Kohn–Sham level without a hole, and its final-state part is the rest, which is negative where the hole is better screened. Satellites, multiplets and vibrations are left out.", "method": "Plane-wave PAW DFT in VASP 6.6.1, in r²SCAN, HSE06 and PBEsol, all on that one structure, with a cutoff of 450 eV, real-space projectors, Gaussian smearing of 0.05 eV, the Γ point, and the Coulomb kernel cut off across the vacuum. The PAW files are F, O, Hf_sv_GW and Cl_GW. Each energy is the difference of two self-consistent total energies, with and without the hole (ΔSCF). The hole is spherical and has no spin, and the rest of the core is frozen. The runs have no spin. The electron leaves the slab. Our own classical correction turns the thin slab, with a hole in every cell, into a thick solid with one hole. It treats the hole as a charge in a layered dielectric (after Komsa and Pasquarello, Phys. Rev. Lett. 110, 095505, 2013), whose permittivity is the slab's own answer to a field in r²SCAN. With a hole the bands' fillings are held, with few or no empty bands, so VASP's warnings of too few bands and of their order are expected. The energy is minimised until a step gains under 3 meV, or for at most 16 steps (twice, if those still gain over 30), in PBEsol from the ground state's orbitals, and then in each other functional from the last one's. That aims at the state which grows out of the ground state, though where the hole pulls an empty level down, electrons can drift into it. Charges are Bader's, from critic2, and count the hole's own. They're only a rough guide to a shift, since a hole makes its atom's basin swell, and the border between two atoms of one element moves easily. So a species' gain of Bader electrons overstates what the hole draws from the slab, most of all where its atom is bonded to the surface. A bond here is a distance within about 0.4 Å of the sum of two covalent radii.", "scale": "The calculation gives only differences, so each functional is made to match one measured line of each element, which no shift depends on: F 1s at 694.31 eV in HF gas (as given by Beach, 1985); Cl 2p3/2 at 207.39 eV in HCl gas (as given by Beach, 1985); Hf 4f7/2 at 14.2 eV from the Fermi level in hafnium (as given by the X-Ray Data Booklet), with HSE06 made to match r²SCAN on HfCl4 gas instead; O 1s at 539.9 eV in H2O gas (as given by Ozaki et al., 2016). ", "known_errors": "Our lab check was on OH, water and small molecules on oxides, half of them on TiO₂. r²SCAN missed 14 measured shifts between two lines of one element in one sample by 0.30 eV on average, or 11% of their mean size (HSE06 by 0.31 eV and PBEsol by 0.29 eV), and by 1.1 at most, and had the right sign in 14 of the 14 of 0.2 eV or more. It missed 4 distances between lines of unlike elements by 0.34 eV on average, or 0.16% (HSE06 by 0.26 eV and PBEsol by 0.53 eV), and by 0.5 at most. That met our own marks. It had no case like this one, with such a species on this sort of substrate, so these values' errors may be larger. A transition metal's own line in a compound is less sure: r²SCAN missed 6 measured shifts of Ti, Cr, Fe and Co between gases by 0.45 eV on average, or 18% (HSE06 by 0.30 eV). The scale of Hf is set in a metallic crystal, and carries over to other materials less well. On such scales r²SCAN's binding energies of gases were off from measurements by -0.1 to +0.1 eV for Sn, -1.2 to -0.3 eV for Ti, -1.1 to -0.3 eV for Cr, +0.3 to +0.4 eV for Fe and +0.2 to +0.9 eV for Co (at most 0.3%), and no other element was tested. A distance between such a line and another element's has that error too, and shifts between like compounds should be surer. On the molecules by which we chose the PAW files, r²SCAN's shifts differed on average from those of all-electron PySCF, whose whole core relaxes, by 0.03 eV for F (3%; 8 molecules; 0.01 eV in the final-state part alone), 0.09 eV for Cl (3%; 7 molecules; 0.03 eV in the final-state part alone), 0.04 eV for Hf (2%; 3 molecules; 0.25 eV in the final-state part alone) and 0.03 eV for O (2%; 8 molecules; 0.05 eV in the final-state part alone). In tests on a few insulators and semiconductors, a line moved by 0.03 eV on average and 0.16 at most with the holes twice as far apart, at the same coverage (21 holes, in PBEsol); by 0.03 eV on average and 0.10 at most with a thicker slab (9 holes, in PBEsol); by 0.01 eV on average and 0.08 at most with a finer k-mesh (15 holes, in PBEsol); by 0.03 eV on average and 0.13 at most with a cutoff of 600 eV and exact projectors (9 holes, in r²SCAN). Between our thin slabs of one compound, the distance of the substrate's own lines from each other varies by up to about 0.4 eV (0.7 in SrTiO₃). No shift of a surface species from a free molecule was checked against measurements, and such a one also has the error of the face's vacuum level. The lines are for this coverage, and include the field of the species in the other cells. In three PBEsol tests outside metals, a quarter of the coverage moved a line by 0.14 to 0.37 eV, or 14 to 27% of the species' change to the vacuum level. A line also depends on its structure: bonds 0.02 Å shorter moved one molecule's Hf 4f by 0.22 eV.", "substrate": {"about": "Its own lines are of a hole on one atom near the clean slab's middle, which is only 5 Å under its outermost atoms, moved by their initial-state shifts to the mean of that element's atoms there.", "binding_energy_eV": {"Hf 4f7/2": {"r²SCAN": 22.56, "HSE06": 22.59, "PBEsol": 22.15}, "O 1s": {"r²SCAN": 536.44, "HSE06": 536.48, "PBEsol": 536.52}}, "standard_deviation_of_those_atoms'_levels_in_r²SCAN_eV": {"Hf": 0.04, "O": 0.17}, "electronic_permittivity_in_the_slab's_middle_in_r²SCAN": 4.3, "change_of_the_vacuum_level_from_the_clean_face's_in_r²SCAN_eV": -0.53}, "lines": [{"line": "F 1s", "atom": "F1", "which_is": "F in ClF3, bonded to Cl, and to Hf of the surface", "atoms_like_it_with_itself": 1, "bond_lengths_ang": {"Cl": [1.85], "surface Hf": [2.24]}, "height_over_the_clean_face's_outermost_heavy_atom_ang": 1.0, "doubt": "Its energy was slow to settle, probably as electrons drifted into a level that the hole pulls down. So every functional's value may include some or all of that transfer, and a measured line may be split, or lie higher. ", "binding_energy_eV": {"r²SCAN": 691.61, "HSE06": 691.57, "PBEsol": 691.59}, "shifts": [{"from": "free ClF3's F bonded to Cl (the one at 692.35 eV in r²SCAN, 1.71 Å from its heavy neighbour)", "eV": {"r²SCAN": -0.75, "HSE06": -0.66, "PBEsol": -0.85}, "initial-state_part_in_r²SCAN_eV": 0.93, "final-state_part_in_r²SCAN_eV": -1.68}], "in_r²SCAN": {"bader_charge_without_and_with_the_hole_e": [-0.55, 0.03], "species'_gain_of_bader_electrons_with_the_hole": 0.23, "correction_for_the_hole's_images_already_included_eV": 3.24}}, {"line": "Cl 2p3/2", "atom": "Cl2", "which_is": "Cl in ClF3, bonded to 3 F", "atoms_like_it_with_itself": 1, "bond_lengths_ang": {"F": [1.59, 1.66, 1.85]}, "height_over_the_clean_face's_outermost_heavy_atom_ang": 1.7, "binding_energy_eV": {"r²SCAN": null, "HSE06": null, "PBEsol": null}}, {"line": "F 1s", "atom": "F3", "which_is": "F in ClF3, bonded to Cl", "atoms_like_it_with_itself": 1, "bond_lengths_ang": {"Cl": [1.66]}, "height_over_the_clean_face's_outermost_heavy_atom_ang": 2.4, "rerun": "So r²SCAN and HSE06 were run again from r²SCAN's own ground state, which stops sooner, with less of that transfer, and those are the values here. Where a transfer is real, the first value may be the better one. PBEsol's correction for the images takes the new dipole too. At first r²SCAN gave 692.64 eV.", "doubt": "Its energy was slow to settle, probably as electrons drifted into a level that the hole pulls down. So every functional's value may include some or all of that transfer, and a measured line may be split, or lie higher. ", "binding_energy_eV": {"r²SCAN": 692.81, "HSE06": 692.91, "PBEsol": 692.68}, "shifts": [{"from": "free ClF3's F bonded to Cl (the one at 692.36 eV in r²SCAN, 1.71 Å from its heavy neighbour)", "eV": {"r²SCAN": 0.45, "HSE06": 0.68, "PBEsol": 0.24}, "initial-state_part_in_r²SCAN_eV": 1.95, "final-state_part_in_r²SCAN_eV": -1.5}], "in_r²SCAN": {"bader_charge_without_and_with_the_hole_e": [-0.42, 0.12], "species'_gain_of_bader_electrons_with_the_hole": 0.29, "correction_for_the_hole's_images_already_included_eV": 3.37}}, {"line": "F 1s", "atom": "F4", "which_is": "F in ClF3, bonded to Cl", "atoms_like_it_with_itself": 1, "bond_lengths_ang": {"Cl": [1.59]}, "height_over_the_clean_face's_outermost_heavy_atom_ang": 2.6, "binding_energy_eV": {"r²SCAN": null, "HSE06": null, "PBEsol": null}}, {"line": "Hf 4f7/2", "atom": "Hf5", "which_is": "surface Hf bonded to 4 O and 2 F, and to F of the species", "atoms_like_it_with_itself": 1, "bond_lengths_ang": {"O": [1.94, 2.04, 2.14, 2.23], "F": [2.09, 2.15], "species F": [2.24]}, "height_over_the_clean_face's_outermost_heavy_atom_ang": -1.0, "binding_energy_eV": {"r²SCAN": 22.78, "HSE06": 22.81, "PBEsol": 22.36}, "shifts": [{"from": "the substrate's own line", "eV": {"r²SCAN": 0.22, "HSE06": 0.22, "PBEsol": 0.22}, "initial-state_part_in_r²SCAN_eV": -0.09, "final-state_part_in_r²SCAN_eV": 0.31}], "in_r²SCAN": {"bader_charge_without_and_with_the_hole_e": [2.68, 2.86], "correction_for_the_hole's_images_already_included_eV": 2.89}}], "agreement_of_the_functionals": {"shifts_whose_sign_they_agree_on": 3, "shifts_whose_sign_they_disagree_on": 0, "their_mean_span": "0.21 eV, or 45% of the shifts' mean size"}, "clean_face's_top_atoms'_binding_energies_in_r²SCAN_eV": ["F bonded to 2 Hf, 0.0 Å deep: 690.91", "Hf bonded to 4 O and 2 F, 1.1 Å deep: 22.73", "Hf bonded to 5 O and 2 F, 1.4 Å deep: 22.87", "F bonded to 2 Hf, 0.6 Å deep: 691.46"], "structure": {"about": "In Å, with z along the outward normal. The atoms with lines are numbered, and the rest of the species and the slab's nearest atoms follow.", "cell_ang": [[10.179, 0.0, 0.0], [0.0, 10.368, 0.0], [0.0, 0.0, 23.0]], "atoms": ["F1 0.00 0.00 0.00", "Cl2 -0.15 1.69 0.75", "F3 -0.32 3.17 1.48", "F4 -1.36 1.10 1.61", "Hf5 -0.96 -0.40 -1.98", "O -2.30 0.74 -1.16", "O 0.37 0.98 -2.69", "F -1.99 -1.88 -0.91", "O -1.50 -1.92 -3.38", "F 0.68 -1.75 -1.65", "O -1.97 0.61 -3.69", "F -1.96 3.30 -0.96", "F 0.66 3.48 -1.53", "O 2.88 0.75 -1.16", "Hf -3.04 2.09 -2.36", "Hf -3.01 -3.09 -2.33", "Hf -0.40 1.70 -4.61", "Hf -2.61 -0.92 -5.04"]}, "run_times": ["the ground state of a slab in VASP, in PBEsol and then r²SCAN and then HSE06, with its answer to a field (108 atoms): 2,378 s on 16 vCPUs (Intel Xeon).", "a core hole of a slab in VASP, in PBEsol and then r²SCAN and then HSE06, 5 runs (108 atoms): 1,384 to 2,794 s each on 16 vCPUs (AMD EPYC).", "a core hole of a slab in VASP, in r²SCAN and then HSE06, 2 runs (108 atoms): 2,140 to 2,430 s each on 16 vCPUs (AMD EPYC)."]}